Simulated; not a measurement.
{"formula": "Ba3Fe2TiO8", "space_group": "Ama2", "property": "effective masses", "method": {"name": "r²SCAN+U without spin–orbit coupling or phonons, as the bare bands' conductivity masses, averaged over each edge's carriers at 300 K", "program": "The DFT code and BoltzTraP2 26.3.1"}, "notes": ["A carrier's mass is the harmonic mean over directions.", "The distance to the next band is the least at one k-point, among the states within 0.1 eV of the edge.", "The moments are held in their order, which a real crystal may have lost at 300 K. Another order, even of nearly the same energy, can halve or double a heavy mass.", "Values are capped at 50 mₑ. A heavier mass is only rough, and the interpolation's noise can make it far too light.", "These masses can depend strongly on the U, and with the same U two codes differed by a quarter in one of our tests. Real carriers in such a crystal may hop as small polarons, which are left out.", "Coordinates of k are in the reciprocal axes of the conventional cell.", "The remaining notes are on the crystal's structure and ground state.", "In our tests on oxides, the gap in r²SCAN with a U missed measured ones by 0.5 eV on average, and was about as often too wide as too narrow.", "r²SCAN+U can choose the wrong magnetic order, or give one to a crystal that really has none."], "caution": "Some of these results are doubtful; see the notes after them.", "values": {"electron_mass_mₑ": 1.7, "electron_masses_by_direction_mₑ": {"along b": 1.4, "along c": 1.6, "along a": 2.1}, "electron_density_of_states_mass_mₑ": 1.5, "effective_density_of_conduction_states_at_300_K_per_cm3": 4.5e+19, "conduction_bottom_at": "Γ", "distance_to_the_next_conduction_band_of_its_spin_eV": 0.0, "hole_mass_mₑ": 5.1, "hole_masses_by_direction_mₑ": {"along b": 2.6, "along c": 5.2, "along a": "over 50"}, "hole_density_of_states_mass_mₑ": 8.7, "effective_density_of_valence_states_at_300_K_per_cm3": 6.4e+20, "valence_top_at": "zone-boundary point k = (0.5, 0.5, 0.5)", "distance_to_the_next_valence_band_of_its_spin_eV": 0.0}, "structure": {"cell": {"a": 14.115, "b": 9.911, "c": 5.751}, "sites": [["Ba", "4b", 0.25, -0.0003, 0], ["Ba", "8c", 0.086, 0.1625, 0.4819], ["Fe", "8c", 0.1491, 0.3349, 0.0136], ["Ti", "4a", 0, 0, 0.9953], ["O", "4b", 0.25, 0.2503, 0.2093], ["O", "4b", 0.25, 0.467, 0.9532], ["O", "8c", 0.0772, 0.4093, 0.7295], ["O", "8c", 0.0769, 0.4154, 0.2458], ["O", "8c", 0.0883, 0.1579, 0.9736]], "relaxed_in": "r²SCAN+U (U = 2.5 eV on Fe and 1.4 eV on Ti)", "starting_structure": "a calculated one from the Materials Project"}, "ground_state": {"method": "r²SCAN+U", "program": "dft", "energy_above_hull_meV_per_atom": 29, "magnetic_order": "antiferromagnetic"}, "notes_on_the_results": {"notes": ["Holes, whose edge lies at the zone-boundary point k = (0.5, 0.5, 0.5): 2.59 mₑ along b, 5.18 along c and 240 along a, with a harmonic mean of 5.14. Their density-of-states mass, with all bands and valleys, is 8.68 mₑ. At the edge's own wavevector, the next band of its spin lies 0.25 eV lower. Among the states within 0.1 eV of the edge, that vertical distance falls to zero."], "on_the_method": {"known_error": "We have no test on magnets or on bands as narrow as its holes', whose masses depend strongly on the functional and the U, and whose real carriers often hop as small polarons."}}, "run_times": {"this_property": ["r²SCAN+U single point with band energies, 5 runs (28 atoms, 96 k-points, spin-polarised): from 57 s (bands at 44 k-points) to 4.6 min (bands at 320 k-points) on 16 vCPUs (AMD EPYC), summing to 13 min.", "BoltzTraP2, band interpolation and Boltzmann transport (28 atoms, 20 bands, 307 irreducible k-points): 7 s on 4 vCPUs (AMD EPYC).", "Together these used 3.4 vCPU-hours."]}}